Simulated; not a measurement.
{"formula": "ZrCo3B2", "space_group": "R-3m", "property": "surface energy and work function", "of": {"face": "(0 1 -1 2)", "terminations": ["2 Co, with ZrCoB2 at 0.42 Å beneath it as cut", "Zr, with CoB2 at 0.15 Å beneath it as cut"]}, "method": {"name": "r²SCAN on a slab", "program": "dft", "known_error": "In our r²SCAN tests, work functions were 0.2 eV too low on average and up to 0.7 (37 faces of 16 crystals), and five elements' mean surface energies within 21% of measurement; compounds' are untested."}, "notes": ["The slab has no spin, so any moment that Co would take up at the face is left out.", "The surface stress is rough: in our test on one face of a metal, it went from 0.8 to 1.9 N/m with the mesh and the thickness.", "The cut breaks 25.3 Co–B (2.02 to 2.19 Å), 25.3 Zr–Co (2.72 to 2.98 Å), 14.8 Co–Co (2.43 to 2.75 Å), 4.2 Zr–B (2.63 Å) and 4.2 Zr–Zr (2.97 to 3.06 Å) bonds per nm², for the two new faces together.", "The slab's two sides differ, so its energy and stress are their means, and any pair of numbers is in the order of the terminations.", "The slab is bare and stoichiometric. A learned potential (PET-OMat) chose its cut and starting positions, from which r²SCAN relaxed it, with its middle held. A reconstruction may have been missed, and no other thickness was tried.", "The remaining notes are on the crystal's structure and ground state.", "A measured crystal that otherwise matches it is reported with a distortion to a lower symmetry, which the calculated one lacks.", "r²SCAN puts the magnetic metals Cr, Fe and Co too low in energy beside many of their compounds, so one that has been made can seem unstable, most of all where that element is among its competing phases."], "structure": {"cell": {"a": 8.343, "c": 8.998}, "sites": [["Zr", "3a", 0, 0, 0], ["Zr", "6c", 0, 0, 0.3298], ["Co", "9d", 0.5, 0, 0.5], ["Co", "18h", 0.1659, 0.8341, 0.5274], ["B", "18f", 0.3746, 0, 0]], "relaxed_in": "r²SCAN", "starting_structure": "a measured one from the Crystallography Open Database", "slab": {"atoms": 54, "thickness_A": 11.5, "surface_cell": {"a": 5.67, "b": 8.34, "gamma": 90.0}}}, "values": {"mean_surface_energy_J_per_m2": 3.1, "work_function_eV": [4.44, 4.18], "mean_tensile_surface_stress_averaged_over_directions_N_per_m": 2.8, "outer_atoms_move_out_from_slab_middle_A": [{"Co": -0.14}, {"Zr": 0.03}]}, "ground_state": {"method": "r²SCAN", "program": "dft", "energy_above_hull_meV_per_atom": 47, "magnetic_order": "none"}, "notes_on_the_results": {"notes": ["Another cut of this face gives 3.14 J/m², as the mean of its two sides.", "The remaining notes are on the crystal's structure and ground state.", "The crystal's relaxation began in space group R-3 with 18 atoms in the primitive cell, and ended within 0.03 Å of the higher symmetry of space group R-3m."]}, "run_times": {"this_property": ["The learned potential PET-OMat, first guess at the structure, which DFT may not use (18 atoms): 9 s on 4 vCPUs (Intel Xeon).", "The learned potential PET-OMat, screening and relaxations of candidate slabs, 3 runs (at most 112 atoms): from 85 s (1 face) to 3.1 min (12 faces) on 16 vCPUs (AMD EPYC), summing to 7.1 min.", "r²SCAN relaxation in a fixed cell, 5 runs (cell with vacuum): from 53 s (36 atoms, 49 k-points, 5 steps) to 6.2 min (108 atoms, 20 k-points, 7 steps) on 16 vCPUs (Intel Xeon), summing to 16 min.", "r²SCAN single point, 10 runs: from 37 s (18 atoms, 1,280 k-points) to 2.9 min (36 atoms, 595 k-points) on 16 vCPUs, summing to 19 min.", "Together these used 11 vCPU-hours.", "These runs were for 5 cuts of its faces together."]}}